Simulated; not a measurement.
{"formula": "Zr3InB", "space_group": "Pm-3m", "property": "electric field gradients and quadrupole couplings", "method": {"name": "r²SCAN", "program": "dft", "known_error": "In our tests on 74 crystals, 83 quadrupole couplings of various elements lay typically 10% from the measured ones, and within 25% four times in five, though small ones can be far off."}, "notes": ["The gradients are for atoms at rest. Vzz is the tensor's principal value of largest size. A coupling is the size of eQVzz/h, for the isotope's tabulated quadrupole moment Q (Stone, IAEA, INDC(NDS)-0833, 2021).", "Spin–orbit coupling is left out, which can move the gradients at and beside In. In our tests it moved some heavy elements' by next to nothing, and Bi's in Bi₂Se₃ by over half."], "values": {"sites": {"Zr": {"Vzz_1e21_V_per_m2": -24.9, "asymmetry": 0.0, "Vzz_axis": "along ⟨100⟩ (towards a neighbouring B)", "isotope": "91Zr", "quadrupole_coupling_size_MHz": 106, "highest_NQR_line_MHz": 31.8}, "In": {"Vzz_1e21_V_per_m2": 0.0}, "B": {"Vzz_1e21_V_per_m2": 0.0}}}, "structure": {"cell": {"a": 4.658}, "sites": [["Zr", "3c", 0, 0.5, 0.5], ["In", "1a", 0, 0, 0], ["B", "1b", 0.5, 0.5, 0.5]], "relaxed_in": "r²SCAN", "starting_structure": "a calculated one from the Alexandria database"}, "ground_state": {"method": "r²SCAN", "program": "dft", "energy_above_hull_meV_per_atom": 39, "magnetic_order": "none"}, "notes_on_the_results": {"notes": ["Among the atoms of Zr, Vzz lies along 3 different directions."]}, "run_times": {"this_property": ["r²SCAN single point with electric field gradients, 2 runs (5 atoms): 14 s (2,048 k-points) and 21 s (4,000 k-points) on 4 vCPUs (Intel Xeon)."]}}